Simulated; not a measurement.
{"formula": "NiTe2", "space_group": "P-3m1", "property": "relaxed structure and ground state", "method": {"name": "PBE", "program": "dft", "in_general": "The crystal is relaxed with density functional theory in a plane-wave PAW code, using PBE, a GGA functional, with spin. DFT starts from a learned potential's guess (PET-MAD or PET-OMat) where that lies near the starting structure, and from the starting structure too where the guess goes far. A few collinear magnetic orders are tried wherever a moment survives, and the relaxation keeps the starting symmetry unless such an order lowers it. All this is at 0 K, for perfectly ordered crystals, without zero-point energy, spin–orbit coupling, a Hubbard U or long-range dispersion forces."}, "values": {"volume_Å3_per_atom": 23.32, "density_g_per_cm3": 7.45, "formation_energy_eV_per_atom": -0.218, "band_gap_eV": 0.0, "magnetic_order": "none"}, "structure": {"cell": {"a": 3.892, "c": 5.332}, "sites": [["Ni", "1a", 0, 0, 0], ["Te", "2d", "1/3", "2/3", 0.2448]], "relaxed_in": "PBE", "starting_structure": "a measured one from the Crystallography Open Database", "before_relaxation": {"space_group": "P-3m1", "cell": {"a": 3.869, "c": 5.308}, "sites": [["Ni", "1a", 0, 0, 0], ["Te", "2d", "1/3", "2/3", 0.25]]}}, "measured": ["Measured at an unlisted temperature: a = 3.869 Å and c = 5.308 Å (Tengner, Zeitschrift für anorganische und allgemeine Chemie 239, 126, 1938; COD 1539163). Cells that old were often given in kX units, and so may be 0.2% too short. The relaxed volume is 1.6% larger. In the measured cell, the relaxed fractional coordinates put every atom within 0.03 Å of its measured place."], "notes_on_the_results": {"notes": ["Relaxed NiTe₂: space group P-3m1, 3 atoms in the primitive cell, 23.32 Å³ per atom, 7.45 g/cm³", "Neighbours: Ni has 6 Te at 2.60 Å [NiTe₆ octahedron, angles 83 to 97°]. Te has 3 Ni at 2.60 Å. The shortest Ni–Ni distance is 3.89 Å.", "The strongest bonds, judged by their lengths, form layers, and the shortest contact between those is Te–Te at 3.53 Å.", "Formation energy: −0.218 eV per atom, from ferromagnetic fcc Ni (space group Fm-3m) and trigonal Te (space group P3_121).", "Magnetism: no moments. No lower state came from starting with parallel or opposed spins.", "Band gap (PBE): none, so it is a metal. The density of states at the Fermi level, averaged over about 0.1 eV, is 0.56 per eV per atom."]}, "run_times": {"this_calculation": ["PBE single point, 9 runs: from 4 s (3 atoms, 486 k-points, light settings) to 9 s (6 atoms, 288 k-points, spin-polarised, light settings) on 4 vCPUs (AMD EPYC), summing to 51 s.", "PBE relaxation (3 atoms, 700 k-points, 7 steps): 8 s on 4 vCPUs (AMD EPYC).", "PBE relaxation (3 atoms, 3,757 k-points, 6 steps): 9 s on 16 vCPUs (AMD EPYC).", "PBE single point with band energies (3 atoms, 800 k-points, bands at 406 k-points): 8 s on 4 vCPUs (Intel Xeon).", "Together these used 6.9 vCPU-minutes."]}}